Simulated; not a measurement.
{"formula": "BaV3(BO3)4", "space_group": "P1", "property": "magnetic ground state among collinear orders", "method": {"name": "r²SCAN+U (U = 1 eV on V)", "program": "dft", "known_error": "On oxides and halides with a U in our tests, it told rightly whether a magnet has a net moment or is an antiferromagnet in 158 of 184, missed measured ordered moments by 0.3 μB on average, and gave an order to 10 of 11 that really have none. Its competing phases and elements may have used any of our builds. Put on one zero, their energies agreed within 0.13 meV per atom in nine of ten, but about one magnetic run in fifty ended in another state."}, "notes": ["The moments are spins alone, and a site's is that within a sphere whose radius is about 0.4 of its atom's shortest bond.", "A label such as V2 counts that element's sites, in the structure's order.", "In our tests on oxides, the gap in r²SCAN with a U missed measured ones by 0.5 eV on average, and was about as often too wide as too narrow.", "With a U, an order of the d orbitals can distort a crystal far more than it really does."], "caution": "Some of these results are doubtful; see the notes after them.", "values": {"magnetic_order": "ferromagnetic", "kind_of_order_is_decided_in_this_method": true, "net_moment_μB_per_formula_unit": 5.0, "magnetisation_T": 0.28, "site_moments_μB": {"V2": 0.98, "V3": 1.44, "V1": 1.46, "O3": -0.05}, "list_of_orders": [{"order": "parallel spins", "energy_meV_per_magnetic_atom": 0}, {"order": "spins opposed in 1/6 of the V–V pairs at 3.20 Å and 1/6 at 4.53 Å", "energy_meV_per_magnetic_atom": 8.5}, {"order": "spins opposed in 1/3 of the V–V pairs at 3.20 Å and 1/3 at 4.53 Å", "energy_meV_per_magnetic_atom": 14.4}, {"order": "spins opposed in none of the V–V pairs at 3.20 Å and 2/3 at 4.53 Å", "energy_meV_per_magnetic_atom": 19.9}, {"order": "spins opposed in all of the V–V pairs at 3.20 Å and 1/3 at 4.53 Å", "energy_meV_per_magnetic_atom": 34}]}, "structure": {"cell": {"a": 6.088, "b": 6.166, "c": 6.182, "alpha": 103.59, "beta": 103.27, "gamma": 102.89}, "sites": [["Ba", "1a", 0, 0, 0], ["V", "1a", 0.4389, 0.9916, 0.5547], ["V", "1a", 0.5517, 0.4365, 0.9904], ["V", "1a", 0.993, 0.5435, 0.441], ["B", "1a", 0.0569, 0.4976, 0.9378], ["B", "1a", 0.4976, 0.9328, 0.0586], ["B", "1a", 0.502, 0.4975, 0.5034], ["B", "1a", 0.9381, 0.0529, 0.4995], ["O", "1a", 0.0242, 0.6023, 0.7735], ["O", "1a", 0.0844, 0.9072, 0.4943], ["O", "1a", 0.245, 0.4036, 0.981], ["O", "1a", 0.3507, 0.631, 0.4954], ["O", "1a", 0.3988, 0.9736, 0.2324], ["O", "1a", 0.4966, 0.0788, 0.9132], ["O", "1a", 0.5077, 0.3578, 0.6549], ["O", "1a", 0.6003, 0.7582, 0.0157], ["O", "1a", 0.6462, 0.4931, 0.3574], ["O", "1a", 0.7666, 0.0142, 0.6031], ["O", "1a", 0.9029, 0.4786, 0.0734], ["O", "1a", 0.9744, 0.2255, 0.3981]], "relaxed_in": "r²SCAN+U (U = 1 eV on V)", "starting_structure": "a calculated one from the Alexandria database"}, "ground_state": {"method": "r²SCAN+U", "program": "dft", "energy_above_hull_meV_per_atom": 73}, "notes_on_the_results": {"notes": ["By their coarse meshes of k-points, the list's energies can be several meV off.", "The crystal's relaxation began in space group R32 with 20 atoms in the primitive cell, and didn't keep that symmetry.", "This is the lowest state found from 12 collinear starts. The list's distances and energies, per V, are from rougher runs with fewer k-points, on the structure to which parallel spins first relaxed. With the two compared states relaxed and with the full k-points, the best other state of short period (spins opposed in 2/3 of the pairs at 3.20 Å and 2/3 at 4.53 Å) lies 9.9 meV per V higher. An order that turns over less often, as with two layers up and two down, or unevenly, as with one spin in four, lies closer to parallel spins, at +8.5 meV per V in the rougher runs, but isn't counted as the best other state. The list leaves out further states, from +20 up.", "Parallel spins gain 14.9 meV per V by a distortion that changes the crystal's symmetry, to which an opposed order led, and the comparison allows for that.", "The electrons with a U may settle in several states, and this is the lowest that a search found in this cell. The orbitals with a U have less symmetry than the starting structure, and the atoms were free to follow."]}}